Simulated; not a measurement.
{"formula": "LaRu2PdGa4", "space_group": "R-3m", "property": "plasma frequency and Fermi velocity", "method": {"name": "r²SCAN", "program": "The DFT code and BoltzTraP2 26.3.1", "known_error": "In our tests on 28 metals, its plasma frequencies missed the measured ones by 13% in the median and were mostly too high, most of all in the magnets Fe and FeSn, at 1.7 and 2.6 times the measured."}, "notes": ["BoltzTraP2 interpolated the bands from 438 irreducible k-points. The sums over the Fermi surface are at 300 K, without spin–orbit coupling. The plasma frequency is Drude's, unscreened. All electrons are taken to have one mean free path λ, which isn't calculated. Correlations that make electrons heavier are left out."], "structure": {"cell": {"a": 4.253, "c": 26.832}, "sites": [["La", "3a", 0, 0, 0], ["Ru", "6c", 0, 0, 0.2287], ["Pd", "3b", 0, 0, 0.5], ["Ga", "6c", 0, 0, 0.1297], ["Ga", "6c", 0, 0, 0.405]], "relaxed_in": "r²SCAN", "starting_structure": "a calculated one from the Alexandria database"}, "values": {"plasma_frequency_eV": 4.19, "rms_fermi_velocity_1e5_m_per_s": 4.76, "resistivity_times_mean_free_path_1e-16_ohm_m2": 14.9, "lowest_plasma_frequency_eV": 2.42, "highest_plasma_frequency_eV": 4.83, "resistivity_times_mean_free_path_along_best_axis_1e-16_ohm_m2": 11.8, "resistivity_times_mean_free_path_along_worst_axis_1e-16_ohm_m2": 31.0}, "ground_state": {"method": "r²SCAN", "program": "dft", "energy_above_hull_meV_per_atom": 102, "magnetic_order": "none"}, "notes_on_the_results": {"notes": ["The plasma frequency is 4.83 eV in the ab plane and 2.42 along c, with a root mean square of 4.19. On their own k-mesh, these sums have 0.52 states per eV and atom at the Fermi level.", "The resistivity times λ is 11.8 × 10⁻¹⁶ Ω m² in the ab plane and 31.0 along c, with a harmonic mean of 14.9."]}, "run_times": {"this_property": ["r²SCAN single point with band energies (8 atoms, 392 k-points, bands at 66 k-points): 38 s on 4 vCPUs (Intel Xeon).", "r²SCAN single point with band energies, 4 runs (8 atoms, 392 k-points): from 8 s (bands at 169 k-points) to 11 s (bands at 438 k-points) on 16 vCPUs (AMD EPYC), summing to 40 s.", "BoltzTraP2, band interpolation and Boltzmann transport, 3 runs (8 atoms): from 7 s (7 bands, 66 irreducible k-points) to 7 s (7 bands, 438 irreducible k-points) on 4 vCPUs (AMD EPYC), summing to 21 s.", "Together these used 15 vCPU-minutes."]}}